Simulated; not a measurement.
{"formula": "NbVO4", "space_group": "C2/m", "property": "band gap and magnetic moments under pressure", "method": {"name": "r²SCAN+U (U = 1 eV on V), from cells of slightly less and more volume with the shape and atoms relaxed, at 0 K", "program": "dft", "known_error": "In our tests of r²SCAN on nine mostly stiff crystals without moments, the gap's dE/d ln V was on average 1.0 eV from the measured one and its dE/dP 7 meV per GPa, though a soft crystal's error per GPa can be many times that, and those tests say nothing of a magnet's slopes."}, "notes": ["The remaining notes are on the crystal's structure and ground state.", "In our tests on oxides, the gap in r²SCAN with a U missed measured ones by 0.5 eV on average, and was about as often too wide as too narrow.", "r²SCAN+U can choose the wrong magnetic order, or give one to a crystal that really has none."], "values": {"gap_slope_with_pressure_meV_per_GPa": -15.1, "gap_slope_with_log_volume_eV": 2.68, "least_direct_gap_slope_with_log_volume_eV": 2.89, "log_moment_slope_with_log_volume": 0.18, "hydrostatic_bulk_modulus_GPa": 177}, "structure": {"cell": {"a": 12.576, "b": 3.825, "c": 6.707, "beta": 107.75}, "sites": [["Nb", "4i", 0.1028, 0, 0.229], ["V", "4i", 0.1998, 0, 0.812], ["O", "4i", 0.0537, 0, 0.8631], ["O", "4i", 0.1398, 0, 0.5104], ["O", "4i", 0.2559, 0, 0.1423], ["O", "4i", 0.3646, 0, 0.7974]], "relaxed_in": "r²SCAN+U (U = 1 eV on V)", "starting_structure": "a calculated one from the Alexandria database"}, "ground_state": {"method": "r²SCAN+U", "program": "dft", "energy_above_hull_meV_per_atom": 0, "band_gap_eV": 1.48, "magnetic_order": "antiferromagnetic"}, "notes_on_the_results": {"notes": ["With 2% less and more volume (steps of 0.02 in ln V), and the shape and atoms relaxed, in the same magnetic order, the pressure changes by +3.70 and −3.38 GPa, which is a bulk modulus of 177 GPa. Each 1% of volume changes a by 0.37%, b by 0.25% and c by 0.38%, and the angles too.", "The r²SCAN+U gap changes by −55 meV when squeezed and by +52 meV when stretched, so dE/d ln V is 2.68 eV and dE/dP is −15.1 meV per GPa.", "The least direct gap changes by −60 meV when squeezed and by +55 meV when stretched, so its dE/d ln V is 2.89 eV and its dE/dP is −16.3 meV per GPa.", "The integral of the spin density's size, which is 0.35 μB per atom, changes by −0.38% when squeezed and by +0.36% when stretched, so d ln m/d ln V is 0.18."]}, "run_times": {"this_property": ["r²SCAN+U relaxation in a fixed cell, 11 runs (24 atoms, 144 k-points, spin-polarised): from 65 s (2 steps) to 3.1 min (6 steps) on 16 vCPUs (AMD EPYC), summing to 23 min.", "r²SCAN+U single point with band energies, 3 runs (24 atoms, 144 k-points, spin-polarised): from 44 s (bands at 98 k-points) to 53 s (bands at 86 k-points) on 16 vCPUs (AMD EPYC), summing to 2.4 min.", "Together these used 6.6 vCPU-hours."]}}